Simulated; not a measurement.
{"formula": "MnAu5Al", "space_group": "P4/mmm", "property": "relaxed structure and formation energy", "method": {"name": "r²SCAN", "program": "our DFT code", "known_error": "On magnetic metals in our tests, it missed measured formation enthalpies by 0.08 eV per atom and volumes by 2% on average. Its competing phases and elements may have used any of our builds. Put on one zero, their energies agreed within 0.13 meV per atom in nine of ten, but about one magnetic run in fifty ended in another state."}, "notes": ["A learned potential took the relaxation's first steps, and DFT finished it. No distortion of lower symmetry was looked for, except any that an order of spins or orbitals brings, so the crystal may be unstable against one.", "The values with spin–orbit coupling rest on a further run, with no atom moved and the spins started along c. All the others leave it out. In our tests on six compounds, our DFT code and VASP differed by 0.01 eV per atom on average in the coupling's effect on the formation energy.", "The hull is built from a list of measured and predicted phases of these elements, in the same method. Most of those were relaxed by a learned potential and then loosely by DFT, which in a few left the potential's cell as it was.", "In our tests the cohesive energies of 22 transition metals missed by 0.4 eV per atom on average, and a compound carries its elements' errors in proportion.", "The states at the Fermi level are averaged over about 0.1 eV.", "A label such as Au1 counts that element's sites, in the structure's order.", "The formation energy is relative to antiferromagnetic δ-Mn (lower in r²SCAN than its usual form), fcc Au and fcc Al.", "Our list of phases has no other structure of this formula, so none was compared.", "r²SCAN can give a metal moments that are too large, or that the real one lacks, and can choose the wrong order."], "caution": "Some of these results are doubtful; see the notes after them.", "values": {"formation_energy_eV_per_atom": -0.252, "energy_above_hull_meV_per_atom": 21, "cohesive_energy_eV_per_atom": 3.67, "band_gap_eV": 0.0, "states_at_fermi_level_per_eV_per_atom": 0.31, "unenhanced_sommerfeld_coefficient_mJ_per_K2_per_mol_of_atoms": 0.73, "density_g_per_cm3": 14.35, "volume_Å3_per_atom": 17.64, "magnetic_order": "antiferromagnetic", "kind_of_order_is_decided_in_this_method": true, "net_moment_μB_per_formula_unit": 0.0, "formation_energy_with_spin_orbit_eV_per_atom": -0.263, "band_gap_with_spin_orbit_eV": 0.0, "states_at_fermi_level_with_spin_orbit_per_eV_per_atom": 0.32, "dimensions_of_bonding": 3, "is_polar": false, "nearest_neighbours_Å": {"Au–Al": 2.59, "Au–Au": 2.88, "Mn–Au": 2.88}, "neighbours": {"Mn": "12 Au (8 at 2.88 and 4 at 2.99 Å) [cuboctahedron]", "Au1": "8 Au at 2.88 Å and 4 Mn at 2.99 Å [cuboctahedron]", "Au2": "2 Al at 2.59 Å (109° apart), 2 Mn at 2.88 Å and 7 Au (2 at 2.88, 4 at 2.99 and 1 at 3.00 Å)", "Al": "8 Au at 2.59 Å [cube]"}, "lowest_mixture_of_other_formulas": [{"formula": "MnAu4Al", "space_group": "C2/m", "share_of_atoms": 0.643, "formation_energy_eV_per_atom": -0.311, "structure_is_by_analogy": true}, {"formula": "Au4Al", "space_group": "P2_13", "share_of_atoms": 0.179, "formation_energy_eV_per_atom": -0.212, "structure_is_from": "the Materials Project"}, {"formula": "MnAu4", "space_group": "I4/m", "share_of_atoms": 0.179, "formation_energy_eV_per_atom": -0.199, "structure_is_from": "the Materials Project"}], "energy_above_that_mixture_meV_per_atom": 21}, "structure": {"cell": {"a": 4.224, "c": 6.919}, "sites": [["Mn", "1a", 0, 0, 0], ["Au", "1c", 0.5, 0.5, 0], ["Au", "4i", 0, 0.5, 0.2832], ["Al", "1d", 0.5, 0.5, 0.5]], "relaxed_in": "r²SCAN", "before_relaxation": {"source": "a calculated one from the Alexandria database", "space_group": "P4/mmm", "cell": {"a": 4.247, "c": 7.027}, "sites": [["Mn", "1a", 0, 0, 0], ["Au", "1c", 0.5, 0.5, 0], ["Au", "4i", 0, 0.5, 0.2828], ["Al", "1d", 0.5, 0.5, 0.5]]}}, "notes_on_the_results": {"notes": ["In its magnetic order, a distortion strains the crystal by up to 0.2%, which is averaged out in the structure that is given."]}, "run_times": {"relaxation_and_ground_state": ["The learned potential PET-OMat, first guess at the structure, which DFT may not use (7 atoms): 14 s on 4 vCPUs (AMD EPYC).", "Our DFT code, r²SCAN single point, 8 runs (spin-polarised): from 6 s (7 atoms, 72 k-points) to 40 s (14 atoms, 144 k-points, light settings) on 4 vCPUs, summing to 3.2 min.", "Our DFT code, r²SCAN single point, 4 runs (14 atoms, spin-polarised): from 6 s (144 k-points, light settings) to 46 s (360 k-points) on 16 vCPUs, summing to 65 s.", "Our DFT code, r²SCAN relaxation, 3 runs (spin-polarised): from 5 s (7 atoms, 294 k-points, 6 steps) to 21 s (14 atoms, 360 k-points, 5 steps) on 16 vCPUs (AMD EPYC), summing to 36 s.", "Our DFT code, r²SCAN single point with band energies (14 atoms, 360 k-points, bands at 163 k-points, spin-polarised): 26 s on 16 vCPUs (AMD EPYC).", "Our DFT code, r²SCAN single point with density of states (14 atoms, 105 k-points, 840-point k-mesh for the density of states, spin-polarised): 18 s on 16 vCPUs (AMD EPYC).", "Our DFT code, r²SCAN+SOC single point with density of states (14 atoms, 105 k-points, 840-point k-mesh for the density of states): 2.7 min on 16 vCPUs (Intel Xeon).", "Together these used 95 vCPU-minutes."]}}